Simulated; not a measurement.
{"formula": "Sc2SbO2", "space_group": "I4/mmm", "property": "relaxed structure and formation energy", "method": {"name": "r²SCAN", "program": "dft", "known_error": "On oxides and halides in our tests, it missed measured formation enthalpies by 0.07 eV per atom and volumes by 1% on average. Its competing phases and elements may have used any of our builds. Put on one zero, their energies agreed within 0.13 meV per atom in nine of ten, but about one magnetic run in fifty ended in another state."}, "notes": ["A learned potential took the relaxation's first steps, and DFT finished it. No distortion of lower symmetry was looked for, except any that an order of spins or orbitals brings, so the crystal may be unstable against one.", "The values with spin–orbit coupling rest on a further run, with no atom moved. All the others leave it out.", "The hull is built from a list of measured and predicted phases of these elements, in the same method. Most of those were relaxed by a learned potential and then loosely by DFT, which in a few left the potential's cell as it was.", "In our tests the cohesive energies of 22 transition metals missed by 0.4 eV per atom on average, and a compound carries its elements' errors in proportion.", "The states at the Fermi level are averaged over about 0.1 eV.", "The formation energy is relative to hcp Sc (ferromagnetic in r²SCAN, unlike the real metal; the moments lower that metal by about 40 meV per Sc atom), rhombohedral Sb and O₂ molecules.", "Our list of phases has no other structure of this formula, so none was compared."], "values": {"formation_energy_eV_per_atom": -2.809, "energy_above_hull_meV_per_atom": 61, "cohesive_energy_eV_per_atom": 6.07, "band_gap_eV": 0.0, "states_at_fermi_level_per_eV_per_atom": 0.11, "unenhanced_sommerfeld_coefficient_mJ_per_K2_per_mol_of_atoms": 0.27, "density_g_per_cm3": 4.89, "volume_Å3_per_atom": 16.53, "magnetic_order": "none", "formation_energy_with_spin_orbit_eV_per_atom": -2.81, "band_gap_with_spin_orbit_eV": 0.0, "states_at_fermi_level_with_spin_orbit_per_eV_per_atom": 0.11, "dimensions_of_bonding": 3, "is_polar": false, "nearest_neighbours_Å": {"Sc–O": 2.07, "Sc–Sb": 3.34}, "neighbours": {"Sc": "4 O at 2.07 Å, 8 Sc (4 at 3.25 and 4 at 3.62 Å) and 4 Sb at 3.34 Å", "Sb": "8 Sc at 3.34 Å", "O": "4 Sc at 2.07 Å"}, "shortest_distances_of_other_pairs_Å": {"Sb–Sb": 3.62}, "lowest_mixture_of_other_formulas": [{"formula": "Sc2O3", "space_group": "Ia-3", "share_of_atoms": 0.667, "formation_energy_eV_per_atom": -3.857, "structure_is_from": "the Materials Project"}, {"formula": "ScSb", "space_group": "Fm-3m", "share_of_atoms": 0.267, "formation_energy_eV_per_atom": -1.121, "structure_is_from": "the Materials Project"}, {"formula": "Sb", "share_of_atoms": 0.067}], "energy_above_that_mixture_meV_per_atom": 61}, "structure": {"cell": {"a": 3.624, "c": 12.59}, "sites": [["Sc", "4e", 0, 0, 0.3295], ["Sb", "2a", 0, 0, 0], ["O", "4d", 0, 0.5, 0.25]], "relaxed_in": "r²SCAN", "before_relaxation": {"source": "a calculated one from the Alexandria database", "space_group": "I4/mmm", "cell": {"a": 3.651, "c": 12.666}, "sites": [["Sc", "4e", 0, 0, 0.3295], ["Sb", "2a", 0, 0, 0], ["O", "4d", 0, 0.5, 0.25]]}}, "notes_on_the_results": {"notes": ["Through its 4 O, Sc shares edges with 4 Sc, and corners with 4 Sc (Sc–O–Sc 122°). That count leaves out Sb.", "No lower state came from starting with parallel spins."]}, "run_times": {"relaxation_and_ground_state": ["The learned potential PET-MAD, first guess at the structure, which DFT may not use (5 atoms): 9 s on 4 vCPUs (AMD EPYC).", "r²SCAN single point, 5 runs (5 atoms): from 4 s (400 k-points, light settings) to 7 s (400 k-points, spin-polarised, light settings) on 4 vCPUs (AMD EPYC), summing to 31 s.", "r²SCAN relaxation (5 atoms, 512 k-points, 5 steps): 9 s on 4 vCPUs (AMD EPYC).", "r²SCAN single point with band energies (5 atoms, 512 k-points, bands at 256 k-points): 13 s on 4 vCPUs (AMD EPYC).", "r²SCAN single point with density of states (5 atoms, 243 k-points, 1,944-point k-mesh for the density of states): 7 s on 4 vCPUs (AMD EPYC).", "r²SCAN+SOC single point with density of states (5 atoms, 243 k-points, 1,944-point k-mesh for the density of states): 9 s on 16 vCPUs (AMD EPYC).", "Together these used 7.0 vCPU-minutes."]}}